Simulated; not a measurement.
{"formula": "Sr3Ir4Ga4", "space_group": "I-43m", "property": "dilute substitutional solute", "of": {"solute": "Al"}, "method": {"name": "r²SCAN supercell, relaxed in a fixed cell and corrected for its strain", "program": "dft", "known_error": "In pure non-magnetic metals, plain r²SCAN missed 22 measured heats of solution by 0.13 eV on average and up to 0.5, 32 changes of volume by 0.6 Å³ and up to 3.8, with transition metals' the worst, and 18 bindings with a vacancy by 0.07 eV and up to 0.2, and all three heats at saturation were 0.3 to 0.7 eV too high; no compound was checked."}, "notes": ["One atom of Al took the place of one of Ga or Ir or Sr in a supercell of 55 atoms that repeats every 11.0 Å, and the atoms were relaxed in the fixed cell. Each of three unlike sites was calculated.", "The values leave out spin–orbit coupling."], "structure": {"cell": {"a": 7.75}, "sites": [["Sr", "6b", 0, 0.5, 0.5], ["Ir", "8c", 0.1279, 0.1279, 0.1279], ["Ga", "8c", 0.3086, 0.3086, 0.3086]], "relaxed_in": "r²SCAN", "starting_structure": "a calculated one from the Materials Project"}, "values": {"replaces": "Ga", "heat_of_solution_from_its_element_eV": -1.23, "chemical_potential_of_the_replaced_atom_for_that_heat_from_its_element_eV": -1.1, "heat_of_solution_at_saturation_eV": 0.4, "change_of_volume_Å3_per_solute_atom": 0.2}, "ground_state": {"method": "r²SCAN", "program": "dft", "energy_above_hull_meV_per_atom": 6, "magnetic_order": "none"}, "notes_on_the_results": {"notes": ["Its heat of solution on Ga is −1.23 eV, counted from fcc Al (space group Fm-3m), so dissolving it gives off heat. That is for the growth of the host that favours the solute most, with a chemical potential, counted from the element at 0 K, of −1.10 eV for Ga, in equilibrium with solid SrIrGa from OQMD and solid SrIr (structure by analogy). The heat would be −0.71 eV on Ir and 1.46 eV on Sr, in the growth that favours each. So those differences needn't be site preferences. The Al prefers the site of Ga to that of Ir by 0.86 eV where the host is grown poorest in Ga, and the site of Ga to that of Ir by 0.19 eV where it is poorest in Ir or Sr. At saturation the heat on Ga is 0.40 eV, with chemical potentials, counted from the elements at 0 K, of −1.30 eV for Al and −0.77 eV for Ga, in equilibrium with solid SrIr₂Ga₂ (structure by analogy), solid SrIrGa from OQMD and solid IrAl from the Materials Project. That heat depends on how stable solid SrIr₂Ga₂ and solid SrIrGa really are, for which only a predicted structure was used. The higher the heat at saturation, the less dissolves.", "With the Al on Ga, relaxing moves the nearest atoms: 4 Ir by 0.01 Å inwards on average. The Al ends 0.04 Å off the site, and as nearest neighbours has 4 Ir at 2.43 to 2.54 Å. By the cell's stress and the host's bulk modulus, each atom of Al would hardly change the crystal's volume, by 0.2 Å³. This state has no moments, and no run started with one on the solute.", "On Ir the Al would change the volume by +5.9 Å³, and has 3 Ir at 2.57 Å and 4 Ga at 2.66 Å. On Sr it would change the volume by −8.5 Å³, and has 5 Ir at 2.60 to 4.10 Å, 8 Ga at 2.80 to 4.13 Å and 4 Sr at 3.60 to 3.70 Å.", "No site between the atoms was calculated. Each cell was relaxed again after the Al had been pushed 0.3 Å off its place, so that no symmetry could hold it. That gained no more than 0.02 eV. A lower form may still have been missed. Zero-point motion and the entropy of vibrations are left out."]}, "run_times": {"this_property": ["Choice of a supercell: 2 s on 16 vCPUs (AMD EPYC).", "r²SCAN single point, 9 runs: from 47 s (11 atoms, 810 k-points) to 4.3 min (55 atoms, 162 k-points) on 16 vCPUs (AMD EPYC), summing to 18 min.", "r²SCAN relaxation in a fixed cell, 9 runs (55 atoms, 16 k-points): from 43 s (4 steps) to 2.2 min (6 steps) on 16 vCPUs (AMD EPYC), summing to 10 min.", "Together these used 7.6 vCPU-hours.", "Its runs, timed or not, include those on the perfect crystal, but not any shared ones behind its elements' energies and its competing phases."]}}